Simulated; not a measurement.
{"formula": "MgPt3O6", "space_group": "Cmmm", "property": "point defect", "of": {"defect": "Pt vacancy", "site": ["Pt", "2b", 0.5, 0, 0]}, "method": {"name": "HSE06 supercell at one k-point, with the atoms held where r²SCAN left them after a search in PBEsol, and corrected for its size", "program": "VASP 6.6.1, with our DFT code for the band gap and the permittivities, and pydefect 0.10.1 for the correction", "known_error": "This sort of defect wasn't checked systematically, but donors' levels deeper than 0.1 eV were 0.3 eV from measured ones on average, and anion vacancies' 0.5 eV."}, "notes": ["This method can miss carriers that trap themselves on low-spin Co in its oxides, so it may miss one on Pt here, and a shallow level may in truth be deep.", "A shallow level's depth isn't the hybrid's own, since the model takes its mass and permittivity from the study in r²SCAN."], "caution": "Some of these results are doubtful; see the notes after them.", "structure": {"cell": {"a": 7.094, "b": 9.909, "c": 3.187}, "sites": [["Mg", "2a", 0, 0, 0], ["Pt", "2b", 0.5, 0, 0], ["Pt", "4f", 0.25, 0.25, 0.5], ["O", "4j", 0, 0.1482, 0.5], ["O", "8p", 0.2129, 0.3727, 0]], "relaxed_in": "r²SCAN", "starting_structure": "a calculated one from the Materials Project"}, "values": {"host_band_gap_eV": 1.33, "stable_charges": [0, -1, -2], "further_charges_may_be_stable": true, "transition_levels": [{"charges": "0/-1", "above_valence_band_eV": 0.06, "below_conduction_band_eV": 1.28, "kind": "shallow acceptor"}, {"charges": "-1/-2", "above_valence_band_eV": 0.23, "below_conduction_band_eV": 1.1, "kind": "shallow acceptor"}]}, "ground_state": {"method": "r²SCAN", "program": "our DFT code", "energy_above_hull_meV_per_atom": 0, "magnetic_order": "none"}, "notes_on_the_results": {"notes": ["Charges from +2 to −2 were calculated, in a supercell of 80 atoms whose images lie 9.5 Å apart. There, at one k-point, VASP relaxed 16 defect structures with PBEsol, and then, with r²SCAN, the best at each charge that the defect held. A relaxation stops, often at its first step in the second functional, once it is predicted to gain under 4 meV more in the first or 8 meV in the second, and that gain is counted. One that runs out of steps may have up to 50 meV left. The size correction (after Kumagai and Oba) uses a static permittivity of 12.2 to 18.6 by axis. Of two sites it is on the one that is lowest at a charge of 0, by 1.76 eV in PBEsol. Its other charges were started only there, and on another site its levels may differ.", "VASP then ran HSE06 on two of the defect's structures and on the perfect cell, with the atoms held. Those are the states that were stable in r²SCAN or might become so, and the hybrid hasn't tested any other charge. The valence-band top is the perfect cell's highest level, moved by r²SCAN's step from its k-point to the true top, and the gap of 1.3 eV is HSE06's by our DFT code. These values leave out spin–orbit coupling, which narrows the ground state's gap by 0.04 eV.", "As the Fermi level rises through the gap, the defect's charge goes from 0 to −1, then −2. (0/−1) is shallow: no deeper state of its hole was found, and a hydrogen-like model with a calculated band mass of 0.82 free-electron masses binds it by roughly 0.057 eV. (−1/−2) is shallow: no deeper state of its hole was found, and a hydrogen-like model with a calculated band mass of 0.82 free-electron masses binds it by roughly 0.23 eV. No positive state was found to be stable in the gap.", "Counting from the valence-band top, the study from r²SCAN's energies, in the same gap, has (0/−1) shallow, about 0.057 eV from its own band's edge by a hydrogen-like model; (−1/−2) shallow, about 0.23 eV from its own band's edge by a hydrogen-like model.", "At a charge of −2, its 4 nearest O (at first 1.97 Å away) move about 0.05 Å inwards.", "The study in r²SCAN has these doubts, which the hybrid hasn't tested. Two or more of the vacancy's holes can bond the anions around it in many ways, and the search began from few of those. In our tests on cations' vacancies a wider one lowered some states by over 1 eV, and changed the stable charges of 25 of 38, mostly by adding a positive one low in the gap. So at the charges that hold that many holes the energy may be too high, and a stable charge or a level may be missing or wrong.", "The remaining notes are on the crystal's structure and ground state.", "In our tests on compounds of Rh, Ir, Pd, Pt or Au with oxygen or a halogen, so narrow a gap in r²SCAN was typically 45 to 65% narrower than HSE06's, which may itself be too wide."]}, "run_times": {"this_property": ["Our DFT code, r²SCAN single point (10 atoms, 105 k-points): 5 s on 4 vCPUs (Intel Xeon).", "Our DFT code, HSE06 single point with band energies (10 atoms, 150 k-points, bands at 5 k-points): 49 s on 16 vCPUs (Intel Xeon).", "Our DFT code, r²SCAN single point with band energies (10 atoms, 150 k-points, bands at 4 k-points): 10 s on 4 vCPUs (Intel Xeon).", "Our DFT code, r²SCAN DFPT Γ-point phonons, permittivity and Born charges with their ground state (10 atoms, 336 k-points, 1,344-point k-mesh for the field's response in a reduced basis): 13 min on 16 vCPUs (Intel Xeon).", "pydefect, finite-size charge corrections, 15 runs: 2 to 3 s each on 4 vCPUs (AMD EPYC), summing to 38 s.", "Its runs, timed or not, include those on the perfect crystal, and the semilocal search for the defect's structures."]}}